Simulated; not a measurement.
{"formula": "KNaTe", "space_group": "Pnma", "property": "doping limits", "method": {"name": "r²SCAN+rVV10 supercells of the charged native defects, at one k-point, corrected for their size, and set against HSE06's band edges", "program": "VASP 6.6.1, with our DFT code for the band edges and the permittivity, and pydefect 0.10.1 for the correction", "known_error": "Where two crystals' limits differed by 0.75 eV or more, the one with the lower value had reached the higher measured carrier density in 26 of 26 p-type pairs, mostly against three oxides, and 36 of 47 n-type ones, and in wide gaps the limits can be too hopeful by 0.7 eV or more."}, "notes": ["A limit is the Fermi level at which the first of these native defects costs nothing, and says nothing of whether a dopant dissolves or is shallow.", "The remaining notes are on the crystal's structure and ground state.", "The gap in r²SCAN+rVV10 is typically 20 to 30% too narrow, by our tests.", "With spin–orbit coupling a gap in r²SCAN+rVV10 is usually too narrow, so it needn't be nearer the real one than the gap without."], "values": {"host_band_gap_eV": 2.89, "p_type_limit_above_valence_band_eV": -0.26, "n_type_limit_below_conduction_band_eV": -0.29, "growth_for_these_limits": "the best for each doping"}, "structure": {"cell": {"a": 8.491, "b": 5.106, "c": 9.186}, "sites": [["K", "4c", 0.0113, 0.25, 0.1892], ["Na", "4c", 0.1473, 0.25, 0.5747], ["Te", "4c", 0.2767, 0.25, 0.8952]], "relaxed_in": "r²SCAN+rVV10", "starting_structure": "a measured one from the Crystallography Open Database"}, "ground_state": {"method": "r²SCAN+rVV10", "program": "our DFT code", "energy_above_hull_meV_per_atom": 0, "magnetic_order": "none"}, "notes_on_the_results": {"notes": ["The limits are from vacancies of K, Na and Te; interstitial K, Na and Te; the antisites Te on K, Te on Na, K on Te and Na on Te. Net charges are in brackets, with any spin. With its electrons paired, each is taken at its usual charges, or, if it has none, at growing charges of both signs, up to one that is too great for it, and beyond 4 only as far as its ions' full charges lead. Unpaired electrons are tried where one of those states has a level for them. A listed state needn't be the defect's stable one anywhere in the gap, and at a high charge may include carriers that the host traps beside it. The supercell has 48 atoms, and its images lie 12.5 Å apart. There, at one k-point, VASP relaxed 65 defect structures with PBEsol, and then, with r²SCAN+rVV10, each defect's best at each charge that it held. A relaxation stops, often at its first step in the second functional, once it is predicted to gain under 4 meV more in the first or 8 meV in the second, and that gain is counted. One that runs out of steps may have up to 50 meV left. The size correction (after Kumagai and Oba) uses a static permittivity of 7.4 to 8.1 by axis.", "Aligned by the mean electrostatic potential, HSE06's valence-band top lies 0.27 eV below r²SCAN+rVV10's, and its conduction-band bottom 0.04 eV below r²SCAN+rVV10's, whose gap is 2.66 eV with the supercell's settings. These values leave out spin–orbit coupling, which narrows the ground state's gap by 0.20 eV. The chemical potentials are bounded by the crystal's competing phases, calculated in our DFT code with r²SCAN+rVV10 at 0 K. Any lower form of its own formula is ignored.", "p-type limit: −0.26 eV, counted from the valence-band top into the gap, and so inside the band. Only with the Fermi level there would interstitial Na (+) and Te on Na (2+, spin 1/2) cost nothing. In a gap this wide, the error in that edge leaves it open whether p-type doping is hindered. This is in the growth that favours p-type doping most, with chemical potentials, counted from the elements at 0 K, of −1.70 eV for K, −1.59 eV for Na and −0.32 eV for Te, in equilibrium with solid K₂Te₂ (structure by analogy).", "In that growth, with the Fermi level at the valence-band top, the formation energies, in the order in which the donors would pin it, are 0.26 eV for interstitial Na (+), 0.53 eV for Te on Na (2+, spin 1/2), 1.07 eV for Te on Na (3+), 1.19 eV for Te on K (3+), 0.86 eV for Te on K (2+, spin 1/2), 0.44 eV for Te on Na (+), 0.90 eV for the Te vacancy (2+), 1.97 eV for Na on Te (3+), 2.05 eV for K on Te (3+), 0.78 eV for interstitial K (+), 1.07 eV for Te on K (+), 2.38 eV for Na on Te (2+, spin 1/2), 2.60 eV for K on Te (2+, spin 1/2), 1.96 eV for the Te vacancy (+, spin 1/2), 3.93 eV for Na on Te (+) and 4.52 eV for K on Te (+). Interstitial Na (+) has 1 Na at 2.78 Å, 4 Te at 2.99 to 3.27 Å and 3 K at 3.06 to 3.19 Å.", "n-type limit: −0.29 eV, counted from the conduction-band bottom into the gap, and so inside the band. Only with the Fermi level there would the Na vacancy (−) cost nothing. In a gap this wide, the error in that edge leaves it open whether n-type doping is hindered. This is in the growth that favours n-type doping most, with chemical potentials, counted from the elements at 0 K, of 0.00 eV for K, 0.00 eV for Na and −3.62 eV for Te, in equilibrium with elemental K and elemental Na.", "In that growth, with the Fermi level at the conduction-band bottom, the formation energies, in the order in which the acceptors would pin it, are 0.29 eV for the Na vacancy (−), 0.61 eV for the K vacancy (−), 3.41 eV for Te on K (3−), 1.35 eV for the Te vacancy (−, spin 1/2), 2.85 eV for Na on Te (2−, spin 3/2), 4.59 eV for Na on Te (3−), 4.65 eV for Te on Na (3−), 3.78 eV for Te on K (2−, spin 1/2), 1.95 eV for Na on Te (−, spin 1), 5.84 eV for K on Te (3−), 4.17 eV for interstitial Te (2−), 4.55 eV for Te on Na (2−, spin 1/2), 3.04 eV for K on Te (−, spin 1), 4.55 eV for Te on Na (−), 4.62 eV for Te on K (−) and 4.64 eV for interstitial Te (−, spin 1/2). Around the Na vacancy (−), its 4 nearest Te (at first 3.11 to 3.16 Å away) move about 0.15 Å outwards, and its 3 nearest K (at first 3.61 to 3.72 Å away) move about 0.3 Å inwards.", "HSE06 often falls short in a gap this wide. DD-RSH-CAM, a hybrid whose exact exchange follows the crystal's screening in r²SCAN, puts the band edges 3.8 eV apart, by our DFT code and without spin–orbit coupling. With its edges in place of HSE06's, the same defects would give a p-type limit of 0.26 eV and an n-type limit of 0.09 eV. In our tests on four oxides and nitrides, published n-type limits lay within about 0.2 eV of DD-RSH-CAM's, and three p-type ones between the two hybrids'.", "The Te vacancy (2−) and K on Te (2−) are left out, since each doesn't hold that charge here, and gives electrons to the conduction band or to distant atoms. A hole or an electron in a wide orbital that is made of a band's own states is taken to move with that band's edge from r²SCAN to HSE06. The formation energies above include that change, which is −0.08 eV for K on Te (3−) and −0.08 eV for Na on Te (3−).", "The remaining notes are on the crystal's structure and ground state.", "An estimate puts this formula's other structure higher. It rests on a stored DFT result in our DFT code's r²SCAN, shifted by a fit to the scale of our DFT code's r²SCAN+rVV10. Only the shift depends on a structure that a learned potential relaxed."]}, "run_times": {"this_property": ["Our DFT code, r²SCAN single point, 2 runs (12 atoms): 6 s (24 k-points) and 15 s (90 k-points) on 4 vCPUs (Intel Xeon).", "Our DFT code, r²SCAN single point with band energies (12 atoms, 24 k-points, bands at 54 k-points): 7 s on 16 vCPUs (Intel Xeon).", "Our DFT code, r²SCAN single point with band energies, 2 runs (12 atoms, bands at 4 k-points): 9 s (24 k-points) and 12 s (54 k-points) on 4 vCPUs (Intel Xeon).", "Our DFT code, HSE06 single point (12 atoms, 45 k-points): 58 s on 16 vCPUs (Intel Xeon).", "Our DFT code, r²SCAN DFPT Γ-point phonons, permittivity and Born charges with their ground state (12 atoms, 54 k-points, 360-point k-mesh for the field's response in a reduced basis): 7.0 min on 16 vCPUs (Intel Xeon).", "pydefect, finite-size charge corrections, 100 runs: 2 to 3 s each on 4 vCPUs (AMD EPYC), summing to 3.7 min.", "Our DFT code, r²SCAN DFPT permittivity and Born charges with their ground state (12 atoms, 54 k-points, 360-point k-mesh for the field's response in a reduced basis): 4.0 min on 16 vCPUs (Intel Xeon).", "Our DFT code, RPA@r²SCAN dielectric matrix at one q-point with its ground state (12 atoms, 2 k-points, 1,661 empty bands, 150 eV screening cutoff): 56 s on 16 vCPUs (Intel Xeon).", "Our DFT code, DD-RSH-CAM single point (12 atoms, 45 k-points): 61 s on 16 vCPUs (AMD EPYC).", "Its runs, timed or not, include those on the perfect crystal, and any on an element, but not those behind its hull of competing phases."]}}